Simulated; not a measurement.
{"formula": "CaBiGaO5", "space_group": "C2/c", "property": "electric field gradients and quadrupole couplings", "method": {"name": "r²SCAN", "program": "dft", "known_error": "In our tests on 74 crystals, 83 quadrupole couplings of various elements lay typically 10% from the measured ones, and within 25% four times in five, though small ones can be far off."}, "notes": ["The gradients are for atoms at rest. Vzz is the tensor's principal value of largest size. A coupling is the size of eQVzz/h, for the isotope's tabulated quadrupole moment Q (Stone, IAEA, INDC(NDS)-0833, 2021, and for Bi arXiv:2503.19488). A site's number counts its element's sites in the structure's order. The gradients are calculated with harder PAW data than usual, which can change the gradients at elements other than Bi by about a tenth.", "Spin–orbit coupling is left out, which can move the gradients at and beside Bi. In our tests it moved some heavy elements' by next to nothing, and Bi's in Bi₂Se₃ by over half.", "The remaining notes are on the crystal's structure and ground state.", "The gap in r²SCAN is typically 20 to 30% too narrow, by our tests."], "caution": "Some of these results are doubtful; see the notes after them.", "values": {"sites": {"Ca": {"Vzz_1e21_V_per_m2": 6.49, "asymmetry": 0.23, "isotope": "43Ca", "quadrupole_coupling_size_MHz": 6.4, "highest_NQR_line_MHz": 1.36}, "Bi": {"Vzz_1e21_V_per_m2": 7.46, "asymmetry": 0.31, "Vzz_axis": "at 74° to its shortest bond (to O)", "isotope": "209Bi", "quadrupole_coupling_size_MHz": 76.1, "highest_NQR_line_MHz": 12.6}, "Ga": {"Vzz_1e21_V_per_m2": 3.79, "asymmetry": 0.53, "isotope": "69Ga", "quadrupole_coupling_size_MHz": 15.7, "highest_NQR_line_MHz": 8.18}, "O1": {"Vzz_1e21_V_per_m2": 11.8, "asymmetry": 0.8, "isotope": "17O", "quadrupole_coupling_size_MHz": 7.32, "highest_NQR_line_MHz": 2.0}, "O2": {"Vzz_1e21_V_per_m2": 8.77, "asymmetry": 0.55, "isotope": "17O", "quadrupole_coupling_size_MHz": 5.43, "highest_NQR_line_MHz": 1.55}, "O3": {"Vzz_1e21_V_per_m2": 10.0, "asymmetry": 0.49, "isotope": "17O", "quadrupole_coupling_size_MHz": 6.22, "highest_NQR_line_MHz": 1.79}}}, "structure": {"cell": {"a": 6.861, "b": 9.309, "c": 7.537, "beta": 114.34}, "sites": [["Ca", "4e", 0, 0.339, 0.25], ["Bi", "4a", 0, 0, 0], ["Ga", "4e", 0, 0.6855, 0.25], ["O", "4e", 0, 0.0924, 0.25], ["O", "8f", 0.1185, 0.2044, 0.6176], ["O", "8f", 0.1801, 0.4461, 0.9244]], "relaxed_in": "r²SCAN", "starting_structure": "a calculated one from the Alexandria database"}, "ground_state": {"method": "r²SCAN", "program": "dft", "energy_above_hull_meV_per_atom": 2, "magnetic_order": "none"}, "notes_on_the_results": {"notes": ["By Löwdin's projections, Bi's p orbital along the axis of Vzz holds 0.55 electrons, and the two across it 0.55 each on average. These counts move charge from anions to cations, so they compare only between sites with like neighbours, and to about 0.03 electron. In our tests an imbalance of under 0.2 electron followed the gradient poorly.", "Where the asymmetry is near 1, Vzz's sign and axis say little."]}, "run_times": {"this_property": ["r²SCAN single point with electric field gradients (16 atoms, 175 k-points, 800 eV cutoff): 18 s on 16 vCPUs (AMD EPYC).", "r²SCAN single point (16 atoms, 175 k-points): 10 s on 16 vCPUs (AMD EPYC).", "Together these used 7.5 vCPU-minutes."]}}